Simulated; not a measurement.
{"formula": "EuS", "space_group": "Fm-3m", "property": "the optical frequencies, with the atoms that move in each", "method": {"name": "lattice dynamics at Γ, starting from the crystal as relaxed in PBEsol", "program": "our DFT code", "run_in": "PBEsol", "as_run": ["Our DFT code calculated the vibrations at Γ by perturbation theory in PBEsol, for the relaxed crystal, in its magnetic order."], "in_general": "The harmonic frequencies at the zone centre of the primitive cell are calculated in the ground state's own method and magnetic order, for a metal or an insulator. They leave out the longitudinal shift, anharmonicity and the rest of the zone, so they can't show that a crystal is stable. Against 15 or more crystals' measurements, r²SCAN's and HSE06's highest frequency was typically 2 or 3% off, more if soft. Our DFT code gives the force constants, or VASP the forces on displaced atoms, from which our own scripts take them. The scripts impose the crystal's symmetry and the acoustic sum rule, and find the modes.", "caveats": ["The ground state's runs didn't search the filling of the open d or f shell, so a state of lower energy, perhaps with a gap, may have been missed."]}, "notes": ["Our DFT code calculated the vibrations at Γ by perturbation theory in PBEsol, for the relaxed crystal, in its magnetic order."], "structure": {"cell": {"a": 5.727}, "sites": [["Eu", "4a", 0, 0, 0], ["S", "4b", 0.5, 0.5, 0.5]], "relaxed_in": "PBEsol", "starting_structure": "a measured one from the Crystallography Open Database"}, "values": {"lowest_optical_vibration_at_Γ_in_cm⁻¹": 221, "highest_vibration_at_Γ_without_the_longitudinal_shift_in_cm⁻¹": 221}, "notes_on_the_results": {"notes": ["Optical vibrations at Γ in cm⁻¹: 221 (×3). Its kinetic energy is 83% S and 17% Eu.", "Each element's frequency in cm⁻¹, if one of its atoms moved in every primitive cell, all in step, with the other atoms held, as a root mean square over sites and directions: Eu 92 and S 201. The root mean square of all the frequencies at Γ, with the three acoustic ones as zero, is 156 cm⁻¹."]}, "run_times": {"this_calculation": ["Our DFT code, PBEsol DFPT Γ-point phonons with their ground state (2 atoms, 16×16×16 k-mesh, spin-polarised): 38 s on 16 vCPUs (Intel Xeon)."]}}